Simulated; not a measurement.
{"material": "ZrO2 with In on 12.5% of the cation sites and Ta on 12.5% of the cation sites, stress-free", "series": ["Fluorite oxides with 4 In on cation sites and 4 Ta on cation sites, in a cell of 32 formula units, stress-free: the host changes", "ZrO2 with 4 X on cation sites and 4 Ta on cation sites, in a cell of 32 formula units, stress-free: the element X changes", "ZrO2 with n In on cation sites and n Ta on cation sites, in a cell of 32 formula units, stress-free: the number n changes"], "method": "Plane-wave PAW DFT in our DFT code, with static nuclei, in a neutral periodic cell of 32 formula units, Zr24In4Ta4O64. Structures were searched with the learned potential PET-MAD, which also proposed the steps, and relaxed on r²SCAN+rVV10's forces at the k-point (¼, ¼, ¼). Values in r²SCAN, PBEsol and LDA are each relaxed again in that functional, on its own lattice, and HSE06's are single points on the r²SCAN+rVV10 structures. Energies, gaps and charges are taken on four k-points that include Γ, after a search for lower electronic states, which also tries spin in the main method, and in the others if the gap is narrow. A gap is between the last filled and the first empty level there, a defect's included. The smooth cutoff is centred at 570 eV, or 510 eV in HSE06. The cell's edges are free and its angles held, but for the monoclinic phase's own. The polar phase's long axis is a, its polar and spacer layers alternate along b, and its polar axis is c. Space groups are those of the pure oxides. Each phase was tested for a plateau by relaxing its atoms further, towards 0.001 eV/Å, and then its cell if they moved, and any fall of over 0.5 meV per formula unit was kept. The cations are in one fixed quasi-random arrangement. Coordinations are Hoppe's effective ones, with their weighted bond lengths. The search for the tetragonal phase leans against forms in which Hf and Zr lose their eighth bond, and of two searches for a sevenfold phase, one that keeps it whole is preferred to one that half collapses. Two cells' levels are lined up by the mean electrostatic potential at their O atoms. There is no vibrational, surface or interface energy.", "known_errors": ["The checks against measurements give mean differences, for r²SCAN+rVV10 unless another method is named. Our marks were set beforehand. A value's is in brackets, and changes between compositions or stresses have to be within 50% of their size, with 80% going the right way.", "The polar phase's lattice constants, against measured ones of HfO2 with Ce, Y or Zr and of ZrO2: 0.6% off on 16 values (mark 1%). This met our marks.", "The HSE06 gap, against a film of Hf0.5Zr0.5O2: 6% too high on 1 value (mark 10%). This met our marks.", "The tetragonal phase's energy over the monoclinic's at 0 K, against the heats of that change in hot HfO2 and ZrO2: 28% too high on 2 values (mark 30%); the change is 98% off. This missed our marks.", "Whether the dopants with which one lab found a high remanent polarisation (Y, La, Sr, Ba, Nd, Sm and Er) favour polar over monoclinic HfO2, at 6.25%, more than those with a low one (Al, Ga, In, Mg, Co and Ni): 42 of 42 pairs go the right way. This met our marks. The order within either group wasn't tested.", "Which way HfO2's phases move with more Y, Sr, Ba, Mg or Ce, against experiment: 5 of 6 go the right way. This met our marks. The wrong one is Mg's.", "Other dopants weren't checked, nor the effects of vacancies or strain.", "VASP's r²SCAN+rVV10 differs by 6% on 23 energies (of 36 meV per formula unit on average).", "In undoped crystals, on 33 energies (of 47 meV per formula unit on average), the differences from the RPA are 6% for r²SCAN+rVV10, 33% for r²SCAN, 13% for PBEsol, 35% for LDA and 50% for HSE06.", "A doped cell's stress-free phases are searched twice, the second time harder. So a lower form may remain.", "Another quasi-random arrangement of the dopants changed 84 energies between phases by 24% on average, and 28 meV per formula unit at most."], "doubts": ["Some of these results are doubtful; see the notes after them."], "energy_over_the_polar_phase_meV_per_formula_unit": {"monoclinic (P2₁/c)": {"r²SCAN+rVV10": -23.6, "r²SCAN": -38.8, "PBEsol": -40.9, "LDA": -28.9, "HSE06": -49.6, "methods_agree_on_the_sign": "yes"}, "antipolar orthorhombic (Pbca)": {"r²SCAN+rVV10": -13.3, "r²SCAN": -8.0, "PBEsol": -10.3, "LDA": -13.3, "HSE06": -4.7, "methods_agree_on_the_sign": "yes"}, "tetragonal (P4₂/nmc)": {"r²SCAN+rVV10": 27.9, "r²SCAN": 22.9, "PBEsol": 27.0, "LDA": 23.5, "HSE06": 26.0, "methods_agree_on_the_sign": "yes"}, "non-polar orthorhombic (Pbcn)": {"r²SCAN+rVV10": 54.5, "r²SCAN": 16.2, "PBEsol": 53.5, "HSE06": -12.0, "methods_agree_on_the_sign": "no among these, but there is no value in LDA"}}, "lowest_of_these": {"r²SCAN+rVV10": "monoclinic", "r²SCAN": "monoclinic", "PBEsol": "monoclinic", "LDA": "monoclinic", "HSE06": "monoclinic"}, "r²SCAN+rVV10_over_the_polar_phase_in_two_other_quasi_random_arrangements_searched_once_meV_per_formula_unit": [{"monoclinic": -28.6, "antipolar": -16.9, "tetragonal": 31.2, "Pbcn": 50.9}, {"monoclinic": -30.9, "antipolar": -15.3, "tetragonal": 26.0, "Pbcn": 43.6}], "changes": {"from": "ZrO2, stress-free", "the monoclinic (P2₁/c) phase's energy over the polar phase's, in meV per formula unit": {"r²SCAN+rVV10": 10.6, "r²SCAN": 11.6, "PBEsol": 11.8, "LDA": 10.6, "HSE06": 13.1, "methods_agree_on_the_sign": "yes"}, "the antipolar orthorhombic (Pbca) phase's energy over the polar phase's, in meV per formula unit": {"r²SCAN+rVV10": 0.5, "r²SCAN": 2.0, "PBEsol": 0.9, "LDA": -0.1, "HSE06": 2.7, "methods_agree_on_the_sign": "too close to tell"}, "the tetragonal (P4₂/nmc) phase's energy over the polar phase's, in meV per formula unit": {"r²SCAN+rVV10": 1.1, "r²SCAN": -7.5, "PBEsol": 1.0, "LDA": 13.4, "HSE06": -5.7, "methods_agree_on_the_sign": "no"}, "the polar phase's gap, in eV": {"r²SCAN+rVV10": -0.32, "r²SCAN": -0.31, "PBEsol": -0.31, "LDA": -0.34, "HSE06": -0.32, "methods_agree_on_the_sign": "yes"}, "the polar phase's last filled and first empty levels, in eV": {"HSE06": [0.08, -0.24]}}, "phases": {"polar orthorhombic (Pca2₁)": {"search": "PET-MAD relaxed 51 starts, of which 51 kept this phase, and r²SCAN+rVV10 refined 2.", "r²SCAN+rVV10": {"a_b_c_A": [5.267, 5.041, 5.077], "volume_per_cation_site_A3": 33.7, "by_element": {"In": {"coordination": 6.5, "bond_A": 2.195, "bader_charge_e": 2.03}, "Zr": {"coordination": 6.7, "bond_A": 2.144, "bader_charge_e": 2.69}, "Ta": {"coordination": 6.5, "bond_A": 2.039, "bader_charge_e": 3.04}, "O": {"coordination": 3.3, "bond_A": 2.13, "bader_charge_e": -1.33}}, "mean_anion_shifts_from_fluorite_A": {"tetragonal_along_a": 0.365, "polar_along_c": 0.283, "antipolar_along_c": 0.286}, "rms_shift_from_the_pure_phase_A": 0.08}, "r²SCAN": {"a_b_c_A": [5.289, 5.053, 5.093]}, "PBEsol": {"a_b_c_A": [5.259, 5.035, 5.07]}, "LDA": {"a_b_c_A": [5.21, 5.0, 5.028]}, "gap_eV": {"r²SCAN+rVV10": 4.08, "r²SCAN": 4.09, "PBEsol": 3.56, "LDA": 3.56, "HSE06": 5.2}}, "monoclinic (P2₁/c)": {"search": "PET-MAD relaxed 51 starts, of which 51 kept this phase, and r²SCAN+rVV10 refined 2.", "r²SCAN+rVV10": {"a_b_c_A": [5.273, 5.11, 5.216], "angles_deg": [90.0, 90.0, 98.8], "volume_per_cation_site_A3": 34.72, "by_element": {"In": {"coordination": 6.5, "bond_A": 2.188, "bader_charge_e": 2.03}, "Zr": {"coordination": 6.7, "bond_A": 2.14, "bader_charge_e": 2.68}, "Ta": {"coordination": 6.5, "bond_A": 2.042, "bader_charge_e": 3.03}, "O": {"coordination": 3.4, "bond_A": 2.13, "bader_charge_e": -1.32}}}, "r²SCAN": {"a_b_c_A": [5.327, 5.139, 5.203], "angles_deg": [90.0, 90.0, 99.0]}, "PBEsol": {"a_b_c_A": [5.289, 5.115, 5.198], "angles_deg": [90.0, 90.0, 99.2]}, "LDA": {"a_b_c_A": [5.225, 5.069, 5.17], "angles_deg": [90.0, 90.0, 99.1]}, "gap_eV": {"r²SCAN+rVV10": 3.83, "r²SCAN": 3.81, "PBEsol": 3.28, "LDA": 3.3, "HSE06": 4.91}, "last_filled_and_first_empty_levels'_shifts_from_the_polar_phase_eV": {"HSE06": [-0.01, -0.29]}}, "antipolar orthorhombic (Pbca)": {"search": "PET-MAD relaxed 51 starts, of which 51 kept this phase, and r²SCAN+rVV10 refined 2.", "r²SCAN+rVV10": {"a_b_c_A": [5.242, 5.017, 5.075], "volume_per_cation_site_A3": 33.37, "by_element": {"In": {"coordination": 6.8, "bond_A": 2.205, "bader_charge_e": 2.03}, "Zr": {"coordination": 6.8, "bond_A": 2.147, "bader_charge_e": 2.69}, "Ta": {"coordination": 6.7, "bond_A": 2.048, "bader_charge_e": 3.04}, "O": {"coordination": 3.4, "bond_A": 2.134, "bader_charge_e": -1.33}}}, "r²SCAN": {"a_b_c_A": [5.252, 5.03, 5.09]}, "PBEsol": {"a_b_c_A": [5.235, 5.011, 5.068]}, "LDA": {"a_b_c_A": [5.196, 4.974, 5.025]}, "gap_eV": {"r²SCAN+rVV10": 4.02, "r²SCAN": 4.02, "PBEsol": 3.53, "LDA": 3.54, "HSE06": 5.12}, "last_filled_and_first_empty_levels'_shifts_from_the_polar_phase_eV": {"HSE06": [-0.03, -0.11]}}, "tetragonal (P4₂/nmc)": {"search": "PET-MAD relaxed 51 starts, of which 51 kept this phase, and r²SCAN+rVV10 refined 5.", "r²SCAN+rVV10": {"a_b_c_A": [5.246, 5.078, 5.085], "volume_per_cation_site_A3": 33.86, "by_element": {"In": {"coordination": 5.9, "bond_A": 2.171, "bader_charge_e": 2.03}, "Zr": {"coordination": 6.4, "bond_A": 2.141, "bader_charge_e": 2.69}, "Ta": {"coordination": 5.4, "bond_A": 1.984, "bader_charge_e": 3.02}, "O": {"coordination": 3.1, "bond_A": 2.118, "bader_charge_e": -1.33}}, "rms_shift_from_the_pure_phase_A": 0.2, "share_of_Hf_and_Zr_with_eight_bonds_of_those_that_vacancies_allow": 1}, "r²SCAN": {"a_b_c_A": [5.314, 5.085, 5.102]}, "PBEsol": {"a_b_c_A": [5.23, 5.07, 5.08]}, "LDA": {"a_b_c_A": [5.158, 5.034, 5.039]}, "gap_eV": {"r²SCAN+rVV10": 4.3, "r²SCAN": 4.42, "PBEsol": 3.71, "LDA": 3.64, "HSE06": 5.41}, "last_filled_and_first_empty_levels'_shifts_from_the_polar_phase_eV": {"HSE06": [-0.11, 0.11]}}, "non-polar orthorhombic (Pbcn)": {"search": "PET-MAD relaxed 51 starts, of which 50 kept this phase, and r²SCAN+rVV10 refined 2.", "r²SCAN+rVV10": {"a_b_c_A": [5.675, 4.967, 5.195], "volume_per_cation_site_A3": 36.61, "by_element": {"In": {"coordination": 5.8, "bond_A": 2.152, "bader_charge_e": 2.03}, "Zr": {"coordination": 5.7, "bond_A": 2.093, "bader_charge_e": 2.7}, "Ta": {"coordination": 5.6, "bond_A": 1.98, "bader_charge_e": 3.04}, "O": {"coordination": 2.8, "bond_A": 2.08, "bader_charge_e": -1.33}}}, "r²SCAN": {"a_b_c_A": [5.739, 4.951, 5.228]}, "PBEsol": {"a_b_c_A": [5.696, 4.951, 5.195]}, "gap_eV": {"r²SCAN+rVV10": 4.44, "r²SCAN": 4.41, "PBEsol": 3.87, "HSE06": 5.55}, "last_filled_and_first_empty_levels'_shifts_from_the_polar_phase_eV": {"HSE06": [-0.28, 0.08]}}}, "r²SCAN+rVV10_structure_of_the_polar_phase": {"cell_A": [[10.534, 0.0, 0.0], [0.0, 10.082, 0.0], [0.0, 0.0, 10.154]], "fractional_positions": {"In": "0.0152 0.0057 0.0045; 0.4872 0.2475 0.2557; 0.5196 0.5034 0.5025; 0.7663 0.7482 0.0040", "Zr": "0.0170 0.0076 0.5002; 0.9874 0.2405 0.2510; 0.9878 0.2392 0.7525; 0.0133 0.5076 0.0007; 0.0139 0.5062 0.5001; 0.9831 0.7424 0.2511; 0.9809 0.7433 0.7508; 0.2370 0.0105 0.2475; 0.2338 0.0083 0.7507; 0.2659 0.2395 0.9986; 0.2682 0.2407 0.4990; 0.2331 0.5072 0.7517; 0.2653 0.7431 0.9977; 0.2641 0.7408 0.5002; 0.5153 0.0112 0.0012; 0.5146 0.0083 0.4956; 0.4843 0.2404 0.7481; 0.5148 0.5083 0.9981; 0.4851 0.7410 0.2492; 0.7350 0.0108 0.2477; 0.7362 0.0068 0.7539; 0.7636 0.2418 0.9983; 0.7648 0.2388 0.4975; 0.7646 0.7414 0.4967", "Ta": "0.2327 0.5099 0.2498; 0.4828 0.7403 0.7488; 0.7326 0.5095 0.2467; 0.7343 0.5100 0.7500", "O": "0.1357 0.1510 0.1290; 0.1177 0.1436 0.3759; 0.1346 0.1426 0.6251; 0.1209 0.1471 0.8734; 0.0683 0.4158 0.1880; 0.1865 0.4112 0.4200; 0.0671 0.4075 0.6777; 0.1837 0.4114 0.9314; 0.1403 0.6393 0.1289; 0.1136 0.6402 0.3745; 0.1349 0.6407 0.6248; 0.1129 0.6427 0.8767; 0.0709 0.9069 0.1890; 0.1863 0.9091 0.4329; 0.0690 0.9076 0.6786; 0.1889 0.9090 0.9285; 0.3817 0.1118 0.1251; 0.3664 0.0994 0.3785; 0.3841 0.1007 0.6269; 0.3684 0.1054 0.8749; 0.3127 0.3575 0.1812; 0.4347 0.3314 0.4434; 0.3165 0.3401 0.6823; 0.4343 0.3410 0.9311; 0.3833 0.6043 0.1249; 0.3539 0.6054 0.3674; 0.3921 0.6121 0.6270; 0.3651 0.6087 0.8721; 0.3212 0.8431 0.1733; 0.4349 0.8346 0.4302; 0.3195 0.8333 0.6870; 0.4390 0.8357 0.9197; 0.6374 0.1428 0.1216; 0.6213 0.1422 0.3760; 0.6341 0.1386 0.6261; 0.6140 0.1488 0.8751; 0.5762 0.4163 0.1776; 0.6919 0.4076 0.4150; 0.5755 0.4103 0.6919; 0.6889 0.4164 0.9234; 0.6374 0.6403 0.1254; 0.6191 0.6408 0.3707; 0.6395 0.6433 0.6325; 0.6064 0.6418 0.8661; 0.5666 0.9087 0.1795; 0.6826 0.9093 0.4318; 0.5625 0.8954 0.6810; 0.6804 0.9178 0.9293; 0.8825 0.1128 0.1258; 0.8685 0.1038 0.3756; 0.8858 0.1109 0.6249; 0.8604 0.1136 0.8712; 0.8170 0.3510 0.1851; 0.9370 0.3353 0.4355; 0.8142 0.3519 0.6844; 0.9374 0.3383 0.9360; 0.8811 0.6001 0.1292; 0.8613 0.5987 0.3720; 0.8789 0.6014 0.6254; 0.8603 0.5969 0.8690; 0.8190 0.8410 0.1927; 0.9368 0.8325 0.4363; 0.8161 0.8423 0.6754; 0.9327 0.8374 0.9228"}}, "notes_on_the_results": {"doubts": ["Of the Hf and Zr that could have eight bonds in the tetragonal cell, fewer keep them in r²SCAN (67%) than in r²SCAN+rVV10 (100%). So that cell has distorted there, and part of the difference between the functionals is one of structure.", "In LDA, the Pbcn phase relaxed to a structure nearer to the tetragonal phase. It ended 0.18 Å rms from the pure tetragonal phase, with 0 atoms over 0.7 Å from its sites, and 9% of the way to the antipolar phase."]}, "run_times": ["one phase's search with PET-MAD, and its r²SCAN+rVV10 relaxations in our DFT code, 20 runs (96 atoms): 130 to 674 s each on 8 vCPUs (AMD EPYC).", "tighter r²SCAN+rVV10 relaxations of the phases in our DFT code, 15 runs (96 atoms): 81 to 159 s each on 8 vCPUs (Intel Xeon).", "r²SCAN+rVV10 single points in our DFT code, with a search for lower electronic states and Bader charges (96 atoms): 1,539 s on 8 vCPUs (AMD EPYC 9755).", "the phases, bands and saddle relaxed again in r²SCAN, in our DFT code, with steps from PET-MAD (96 atoms): 2,156 s on 8 vCPUs (AMD EPYC 9755).", "tighter r²SCAN relaxations of the phases in our DFT code (96 atoms): 295 s on 8 vCPUs (AMD EPYC 9755).", "r²SCAN single points in our DFT code, with a search for lower electronic states (96 atoms): 866 s on 8 vCPUs (AMD EPYC 9755).", "the phases, bands and saddle relaxed again in PBEsol, in our DFT code, with steps from PET-MAD (96 atoms): 1,257 s on 8 vCPUs (AMD EPYC 9755).", "tighter PBEsol relaxations of the phases in our DFT code (96 atoms): 206 s on 8 vCPUs (AMD EPYC 9755).", "PBEsol single points in our DFT code, with a search for lower electronic states (96 atoms): 212 s on 8 vCPUs (AMD EPYC 9755).", "the phases, bands and saddle relaxed again in LDA, in our DFT code, with steps from PET-MAD (96 atoms): 2,448 s on 8 vCPUs (AMD EPYC 9755).", "tighter LDA relaxations of the phases in our DFT code (96 atoms): 182 s on 8 vCPUs (AMD EPYC 9755).", "LDA single points in our DFT code, with a search for lower electronic states (96 atoms): 182 s on 8 vCPUs (AMD EPYC 9755).", "HSE06 single points in our DFT code, with a search for lower electronic states, 2 runs (96 atoms): 67 to 83 s each on one H100.", "r²SCAN+rVV10 single points in our DFT code, with a search for lower electronic states, 3 runs (96 atoms): 148 to 228 s each on 16 vCPUs (AMD EPYC, Intel Xeon)."]}